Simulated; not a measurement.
{"formula": "Si2ON2", "space_group": "Cmc2_1", "property": "a dopant's or impurity's charge states, levels and formation energy", "of": {"defect": "Ce on Si's site"}, "series": ["Guests on Si's site in Si2ON2 (Cmc2_1)", "Ce on Si's site in different crystals"], "results": {"r²SCAN": {"method": {"name": "r²SCAN supercell at one k-point, searched from several starting structures in PBEsol, corrected for its size, and set against HSE06's band edges, with the energies of the states that are stable or nearly so from a larger supercell of 160 atoms", "program": "VASP 6.6.1 for the supercells and the alignment of the band edges, and our DFT code for the host's permittivities, gap in HSE06 and competing phases, with our own scripts for the search, the relaxations and the size correction", "known_error": "Levels of a 4f shell weren't checked against measurement. In r²SCAN, Eu's lay 1.1 and 2.9 eV nearer the valence band, in two crystals, than an empirical model of spectra puts them. Localised holes have come out as much as 0.8 eV too deep, which for Zn in Ga₂O₃ was 108% of the measured depth. Formation energies were checked only for 8 interstitial 3d metals in Si, and were 0.43 eV (16%) from measured ones on average, and mostly too low.", "formation_energies": "They are VASP's, all lowered by 0.04 eV, which is our DFT code's difference from it on single points at a charge of 0, each with its own elements. That is because VASP's PAW files here are lighter."}, "values": {"host_band_gap_in_HSE06_eV": 6.62, "stable_charges": [1, 0, -1, -2, -3], "transition_levels": [{"charges": "+1/0", "rests_on": "the carrier's orbital in the distorted cell without it, which avoids self-interaction", "above_valence_band_eV": 0.9, "below_conduction_band_eV": 5.72, "kind": "hole localised at the defect"}, {"charges": "0/-1", "above_valence_band_eV": 3.78, "below_conduction_band_eV": 2.84}, {"charges": "-1/-2", "above_valence_band_eV": 6.14, "below_conduction_band_eV": 0.47}, {"charges": "-2/-3", "above_valence_band_eV": 6.18, "below_conduction_band_eV": 0.44}], "formation_energy_with_fermi_level_at_valence_band_top_eV": {"+4": 4.11, "+3": 4.36, "+1": 3.43, "0": 4.33, "-1": 8.11, "-2": 14.25, "-3": 20.43, "-4": 27.94}, "formation_energy_with_fermi_level_in_mid_gap_eV": 4.33, "growth_for_these_energies": {"favours_the_defect": "most", "chemical_potentials_from_elements_at_0_K_eV": {"Ce": -3.86, "Si": -1.6}, "in_equilibrium_with": ["N₂ gas at 1000 K and 1 bar", "solid Si₃N₄ from the Materials Project", "solid Ce₂Si₂O₇"]}, "unpaired_electrons": {"+1": 1, "0": 0, "-1": 1, "-2": null, "-3": 1}, "capture_of_a_carrier": {"charge_before": -1, "captures": "hole", "zero_phonon_line_eV": 3.78, "relaxation_energy_eV": 0.86, "mean_phonon_energy_meV": 84, "huang_rhys_factor": 10.2, "classical_barrier_to_nonradiative_capture_eV": 2.48, "emission_peak_if_radiative_eV": 2.92, "emission_width_at_300_K_eV": 0.66}}, "bader_charges": {"method": "Bader's partition of r²SCAN's density in our DFT code, on VASP's structures and spins, in units of e. They are usually much smaller than formal charges.", "by_the_cell's_charge": {"0": {"guest": 2.25, "atom_that_it_replaces": 3.26, "nearest_neighbours": [{"element": "O", "count": 1, "mean_charge": -1.41, "in_the_perfect_crystal": -1.7}, {"element": "N", "count": 3, "mean_charge": -2.17, "in_the_perfect_crystal": -2.41}]}, "−1": {"guest": 2.0, "atom_that_it_replaces": 3.26, "nearest_neighbours": [{"element": "O", "count": 1, "mean_charge": -1.53, "in_the_perfect_crystal": -1.7}, {"element": "N", "count": 3, "mean_charge": -2.28, "in_the_perfect_crystal": -2.41}]}, "−2": {"guest": 1.82, "atom_that_it_replaces": 3.26, "nearest_neighbours": [{"element": "O", "count": 1, "mean_charge": -1.57, "in_the_perfect_crystal": -1.7}, {"element": "N", "count": 3, "mean_charge": -2.29, "in_the_perfect_crystal": -2.41}]}, "−3": {"guest": 1.83, "atom_that_it_replaces": 3.26, "nearest_neighbours": [{"element": "O", "count": 1, "mean_charge": -1.49, "in_the_perfect_crystal": -1.7}, {"element": "N", "count": 3, "mean_charge": -2.31, "in_the_perfect_crystal": -2.41}]}}}, "second_code": {"method": "Our DFT code repeated the stable states in r²SCAN as single points on VASP's structures and spins, with its own PAW files and its own energies of the elements. It then searched each for a lower electronic state, with the spin free and the atoms held. The structures, the band edges, any change in a larger supercell and any hydrogen-like estimate are taken from the first calculation, so those aren't checked. For a localised carrier only the closed shell at its structure was repeated, since its energy is taken from that.", "levels_above_valence_band": {"(+1/0)": {"VASP_eV": 0.9, "dft_eV": 0.9, "difference_as_percent_of_the_gap": 0.1}, "(0/−1)": {"VASP_eV": 3.78, "dft_eV": 3.75, "difference_as_percent_of_the_gap": -0.5}, "(−1/−2)": {"VASP_eV": 6.14, "dft_eV": 6.14, "difference_as_percent_of_the_gap": 0.0}, "(−2/−3)": {"VASP_eV": 6.18, "dft_eV": 6.16, "difference_as_percent_of_the_gap": -0.2}}, "formation_energy_from_the_elements_in_mid_gap": {"VASP_eV": 2.11, "dft_eV": 2.07, "difference_as_percent": -1.9}, "search_by_charge": {"0": "It found no state more than 0.05 eV lower.", "−1": "It found no state more than 0.05 eV lower.", "−2": "It found no state more than 0.05 eV lower.", "−3": "It found no state more than 0.05 eV lower."}}, "g0w0": {"method": "Our DFT code ran G₀W₀ from r²SCAN, without spin–orbit coupling, on the host's own cell, with a k-mesh of 3×3×3, and on the defect's closed shells, with the supercell's 80 sites and one k-point. A closed shell's quasiparticle gives the level with the atoms held, and our own code corrects that for the cell's size, taking its charge as a point. VASP's energy of the relaxation that follows is added where an electron leaves, and subtracted where one arrives. A level that takes several electrons at once is the mean of its steps. These levels weren't converged in the cell's size or checked against measurements, and a d or f level can depend strongly on the functional from which G₀W₀ starts.", "host's_gap_eV": 7.62, "levels": {"(0/−1)": {"r²SCAN's_level_as_percent_of_HSE06's_gap": 57, "doubt": "Our DFT code warned of this quasiparticle, or it mixes several of r²SCAN's orbitals.", "G₀W₀'s_level_above_its_valence_band_eV": 3.86, "as_percent_of_its_gap": 51, "steps": [{"from_charge": 0, "to_charge": -1, "G₀W₀'s_level_with_the_atoms_held_eV": 4.71, "r²SCAN's_relaxation_energy_eV": 0.82, "change_in_a_larger_supercell_eV": -0.03}]}}}}, "HSE06": {"method": {"name": "HSE06 supercell at one k-point, with the atoms relaxed from where r²SCAN left them after a search in PBEsol, and also from where the other hybrid did, and corrected for its size, with r²SCAN's changes of energy in a larger supercell of 160 atoms", "program": "Our DFT code, after the semilocal runs in VASP 6.6.1, with our own scripts for the search, the relaxations and the size correction", "known_error": "Levels of a 4f shell weren't checked against measurement. In r²SCAN, Eu's lay 1.1 and 2.9 eV nearer the valence band, in two crystals, than an empirical model of spectra puts them. It usually binds a localised hole less deeply than the study in r²SCAN does."}, "values": {"host_band_gap_eV": 6.6, "stable_charges": [1, 0, -1, -3], "further_charges_may_be_stable": true, "transition_levels": [{"charges": "+1/0", "above_valence_band_eV": 0.44, "below_conduction_band_eV": 6.16}, {"charges": "0/-1", "above_valence_band_eV": 3.4, "below_conduction_band_eV": 3.19}, {"charges": "-1/-3", "above_valence_band_eV": 6.07, "below_conduction_band_eV": 0.52}], "capture_of_a_carrier": {"charge_before": -1, "captures": "hole", "zero_phonon_line_eV": 3.4, "relaxation_energy_eV": 1.02, "mean_phonon_energy_meV": 85, "huang_rhys_factor": 12.1, "classical_barrier_to_nonradiative_capture_eV": 1.38, "emission_peak_if_radiative_eV": 2.38, "emission_width_at_300_K_eV": 0.72}}}, "DD-RSH-CAM": {"method": {"name": "DD-RSH-CAM supercell at one k-point, with the atoms relaxed from where r²SCAN left them after a search in PBEsol, and also from where the other hybrid did, and corrected for its size, with r²SCAN's changes of energy in a larger supercell of 160 atoms", "program": "Our DFT code, after the semilocal runs in VASP 6.6.1, with our own scripts for the search, the relaxations and the size correction", "known_error": "Levels of a 4f shell weren't checked against measurement. In r²SCAN, Eu's lay 1.1 and 2.9 eV nearer the valence band, in two crystals, than an empirical model of spectra puts them. Localised holes have come out over 1 eV too deep, which for Li in MgO is over 150% of the measured depth."}, "values": {"host_band_gap_eV": 8.13, "stable_charges": [4, 3, 1, 0, -1, -3], "further_charges_may_be_stable": true, "transition_levels": [{"charges": "+4/+3", "above_valence_band_eV": 0.75, "below_conduction_band_eV": 7.38}, {"charges": "+3/+1", "above_valence_band_eV": 0.89, "below_conduction_band_eV": 7.24}, {"charges": "+1/0", "above_valence_band_eV": 1.39, "below_conduction_band_eV": 6.74}, {"charges": "0/-1", "above_valence_band_eV": 4.38, "below_conduction_band_eV": 3.75}, {"charges": "-1/-3", "above_valence_band_eV": 7.18, "below_conduction_band_eV": 0.95}], "capture_of_a_carrier": {"charge_before": -1, "captures": "hole", "zero_phonon_line_eV": 4.38, "relaxation_energy_eV": 1.28, "mean_phonon_energy_meV": 85, "huang_rhys_factor": null, "classical_barrier_to_nonradiative_capture_eV": 1.88, "emission_peak_if_radiative_eV": 3.1, "emission_width_at_300_K_eV": 0.8}}}}, "agreement": "The functionals r²SCAN, HSE06 and DD-RSH-CAM agree that this defect can turn positive (a donor level) or negative (an acceptor level), but not on its charges: in r²SCAN it is stable at a charge of +1, 0, −1, −2 and −3; in HSE06 at +1, 0, −1 and −3; in DD-RSH-CAM at +4, +3, +1, 0, −1 and −3. A level counts here however deep it is, and needn't dope the crystal. Further charges may be stable in HSE06 and DD-RSH-CAM. Of the levels that can be compared, (+1/0) differs most: r²SCAN, HSE06 and DD-RSH-CAM put it 14%, 7% and 17% of the way up their gaps, and differ by 10% of the gap. These results aren't independent: the hybrids start from r²SCAN's structures and spins, or from each other's, and try no other charge, and r²SCAN takes HSE06's band edges.", "formation_energy_from_the_elements_in_mid_gap": {"about": "The guest comes from its element at 0 K, and any atom that it replaces returns to its own, so no compound limits their chemical potentials. The Fermi level is in the middle of HSE06's gap, and each method has its own lowest charge there. The elements have r²SCAN's structures and magnetic orders in each method, but for weak moments and moves worth under 0.05 eV, and any change that r²SCAN found in a larger supercell is added in each. Unless it's noted otherwise, the r²SCAN and rev-vdW-DF2 values are VASP's, shifted by our DFT code's difference from it on single points in r²SCAN. The HSE06 value comes from the same code and supercells as its levels, with no dispersion forces. The rev-vdW-DF2 value comes from single points in VASP on r²SCAN's structures and spins, at each charge within 0.5 eV of the lowest in r²SCAN. HSE06's and rev-vdW-DF2's formation energies haven't been checked against measurements. HSE06's value rests on elemental Ce, and a hybrid is poorly suited to a metal with partly filled d bands.", "r²SCAN": {"program": "VASP, shifted towards our DFT code", "charge": 0, "energy_eV": 2.07}, "HSE06": {"program": "our DFT code", "charge": 0, "energy_eV": 1.74, "by_charge_with_fermi_level_at_valence_band_top_eV": {"+1": 1.3, "0": 1.74, "−1": 5.14, "−3": 17.29}}, "rev-vdW-DF2": {"program": "VASP, shifted towards our DFT code", "charge": 0, "energy_eV": 1.98}, "agreement": {"on_the_sign": "they agree", "spread_eV": 0.33, "spread_as_percent_of_the_mean_size": 17}}, "explaining_quantities": {"about": "These are for the first supercell, and the charges that came out stable, except those whose energy is only an estimate. Each functional relaxes from the last one's structure, and stops once it's predicted to gain under 8 meV more (16 in r²SCAN, after its first step), so distances may be a few hundredths of an Å off its own minimum, or still the last one's. One k-point can split bonds that should be equal, by as much as 6% for a soft centre in a narrow gap, and so a splitting of that size doesn't show a real distortion. A guest's move off its site may be false too. Orbitals are Kohn–Sham ones at the supercell's one k-point, which misses the band edges, and count from that functional's own valence-band top with no correction for the cell's charge, so they aren't transition levels. The nearest atoms needn't all be bonded.", "host_band_edges_on_r²SCAN's_structure_with_the_mean_potentials_aligned": {"r²SCAN": {"valence_band_top_eV": 0.0, "conduction_band_bottom_eV": 5.63}, "HSE06": {"valence_band_top_eV": -0.72, "conduction_band_bottom_eV": 5.9}}, "host_static_permittivity_in_r²SCAN_principal_values": [5.4, 6.1, 6.5], "r²SCAN": {"moments_and_shares": "within VASP's atomic spheres", "nearest_atoms_of_the_replaced_atom_Å": {"O": [1.62], "N": [1.72, 1.72, 1.73]}, "by_charge": {"+1": {"nearest_atoms_Å": {"O": [2.0], "N": [2.13, 2.25, 2.63]}, "guest_off_its_site_Å": 1.07, "largest_move_of_a_host_atom_Å": 0.78, "percent_of_the_trapped_carrier_on_the_guest": 8}, "0": {"nearest_atoms_Å": {"O": [2.06], "N": [2.17, 2.24, 2.32]}, "guest_off_its_site_Å": 0.73, "largest_move_of_a_host_atom_Å": 0.87, "the_cell's_moment_μB": 0, "highest_filled_orbital": {"eV": 0.09, "percent_on_the_guest": 7}, "lowest_empty_orbital": {"eV": 2.16, "percent_on_the_guest": 99}}, "-1": {"nearest_atoms_Å": {"O": [2.14], "N": [2.3, 2.32, 2.45]}, "guest_off_its_site_Å": 0.86, "largest_move_of_a_host_atom_Å": 1.0, "the_cell's_moment_μB": 1, "moment_on_the_guest_μB": 0.97, "highest_filled_orbital": {"eV": 3.95, "percent_on_the_guest": 100}, "lowest_empty_orbital": {"eV": 5.09, "percent_on_the_guest": 99}}, "-2": {"is_settled": false, "nearest_atoms_Å": {"O": [2.23], "N": [2.27, 2.29, 2.44], "Si": [2.74]}, "guest_off_its_site_Å": 0.87, "largest_move_of_a_host_atom_Å": 1.41, "the_cell's_moment_μB": 2, "moment_on_the_guest_μB": 1.17, "highest_filled_orbital": {"eV": 4.02, "percent_on_the_guest": 99}, "lowest_empty_orbital": {"eV": 4.92, "percent_on_the_guest": 95}}, "-3": {"nearest_atoms_Å": {"O": [2.17], "N": [2.34, 2.34, 2.41], "Si": [2.7]}, "guest_off_its_site_Å": 0.86, "largest_move_of_a_host_atom_Å": 1.59, "the_cell's_moment_μB": 1, "moment_on_the_guest_μB": 0.97, "highest_filled_orbital": {"eV": 4.53, "percent_on_the_guest": 99}, "lowest_empty_orbital": {"eV": 5.42, "percent_on_the_guest": 90}}}}, "HSE06": {"moments_and_shares": "Hirshfeld's and Voronoi's, in our DFT code", "nearest_atoms_of_the_replaced_atom_Å": {"O": [1.62], "N": [1.72, 1.72, 1.73]}, "by_charge": {"+1": {"nearest_atoms_Å": {"O": [1.98], "N": [2.12, 2.24, 2.61]}, "guest_off_its_site_Å": 1.05, "largest_move_of_a_host_atom_Å": 0.77, "the_cell's_moment_μB": 1, "moment_on_the_guest_μB": 0.01, "highest_filled_orbital": {"eV": -0.05, "percent_on_the_guest": 2}, "lowest_empty_orbital": {"eV": 1.97, "percent_on_the_guest": 3}}, "0": {"nearest_atoms_Å": {"O": [2.02], "N": [2.13, 2.19, 2.26]}, "guest_off_its_site_Å": 0.65, "largest_move_of_a_host_atom_Å": 0.82, "the_cell's_moment_μB": 0, "highest_filled_orbital": {"eV": 0.02, "percent_on_the_guest": 4}, "lowest_empty_orbital": {"eV": 4.1, "percent_on_the_guest": 95}}, "-1": {"nearest_atoms_Å": {"O": [2.13], "N": [2.3, 2.3, 2.43]}, "guest_off_its_site_Å": 0.83, "largest_move_of_a_host_atom_Å": 0.98, "the_cell's_moment_μB": 1, "moment_on_the_guest_μB": 1.0, "highest_filled_orbital": {"eV": 2.78, "percent_on_the_guest": 96}, "lowest_empty_orbital": {"eV": 6.72, "percent_on_the_guest": 42}}, "-3": {"nearest_atoms_Å": {"O": [2.18], "N": [2.32, 2.33, 2.37], "Si": [2.72]}, "guest_off_its_site_Å": 0.8, "largest_move_of_a_host_atom_Å": 1.59, "the_cell's_moment_μB": 1, "moment_on_the_guest_μB": 0.99, "highest_filled_orbital": {"eV": 3.45, "percent_on_the_guest": 65}, "lowest_empty_orbital": {"eV": 6.74, "percent_on_the_guest": 36}}}}, "DD-RSH-CAM": {"moments_and_shares": "Hirshfeld's and Voronoi's, in our DFT code", "nearest_atoms_of_the_replaced_atom_Å": {"O": [1.61], "N": [1.72, 1.72, 1.73]}, "by_charge": {"+4": {"nearest_atoms_Å": {"O": [1.99, 2.5], "N": [2.14, 2.5]}, "guest_off_its_site_Å": 2.51, "largest_move_of_a_host_atom_Å": 1.41, "the_cell's_moment_μB": 0, "highest_filled_orbital": {"eV": -0.09, "percent_on_the_guest": 1}, "lowest_empty_orbital": {"eV": 5.28, "percent_on_the_guest": 3}}, "+3": {"nearest_atoms_Å": {"O": [2.13, 2.53], "N": [2.31, 2.58]}, "guest_off_its_site_Å": 2.52, "largest_move_of_a_host_atom_Å": 1.41, "the_cell's_moment_μB": 1, "moment_on_the_guest_μB": 0.99, "highest_filled_orbital": {"eV": 0.18, "percent_on_the_guest": 6}, "lowest_empty_orbital": {"eV": 5.26, "percent_on_the_guest": 0}}, "+1": {"nearest_atoms_Å": {"O": [1.98], "N": [2.12, 2.17, 2.59]}, "guest_off_its_site_Å": 1.0, "largest_move_of_a_host_atom_Å": 0.77, "the_cell's_moment_μB": 1, "moment_on_the_guest_μB": 0.01, "highest_filled_orbital": {"eV": -0.13, "percent_on_the_guest": 2}, "lowest_empty_orbital": {"eV": 4.05, "percent_on_the_guest": 3}}, "0": {"nearest_atoms_Å": {"O": [2.01], "N": [2.12, 2.14, 2.2]}, "guest_off_its_site_Å": 0.49, "largest_move_of_a_host_atom_Å": 0.79, "the_cell's_moment_μB": 0, "highest_filled_orbital": {"eV": -0.04, "percent_on_the_guest": 3}, "lowest_empty_orbital": {"eV": 7.21, "percent_on_the_guest": 84}}, "-1": {"nearest_atoms_Å": {"O": [2.12], "N": [2.28, 2.29, 2.42]}, "guest_off_its_site_Å": 0.79, "largest_move_of_a_host_atom_Å": 1.01, "the_cell's_moment_μB": 1, "moment_on_the_guest_μB": 1.0, "highest_filled_orbital": {"eV": 1.1, "percent_on_the_guest": 87}, "lowest_empty_orbital": {"eV": 8.37, "percent_on_the_guest": 36}}, "-3": {"nearest_atoms_Å": {"O": [2.19], "N": [2.31, 2.32, 2.36], "Si": [2.73]}, "guest_off_its_site_Å": 0.73, "largest_move_of_a_host_atom_Å": 1.6, "the_cell's_moment_μB": 1, "moment_on_the_guest_μB": 1.0, "highest_filled_orbital": {"eV": 3.73, "percent_on_the_guest": 14}, "lowest_empty_orbital": {"eV": 8.45, "percent_on_the_guest": 15}}}}}, "structure": {"host": {"relaxed_in": "r²SCAN", "relaxed_by": "our DFT code", "cell": {"a": 8.885, "b": 5.501, "c": 4.856}, "sites": [["Si", "8b", 0.1768, 0.1507, 0], ["O", "4a", 0, 0.2111, 0.0515], ["N", "8b", 0.2182, 0.1241, 0.6551]], "starting_structure": "a measured one from the Crystallography Open Database"}, "defect_in_r²SCAN": {"supercell_vectors_Å": [[8.885, -5.501, 0.0], [-8.885, -5.501, 0.0], [0.0, -5.501, -9.712]], "the_16_nearest_atoms_from_the_guest_by_charge_Å": {"+1": [["O", -1.41, 0.03, 1.42], ["N", 1.47, -0.82, -1.31], ["N", 1.66, 0.71, 1.35], ["N", 0.84, -2.13, 1.3], ["O", -0.77, -2.08, -1.43], ["N", 1.5, 1.91, -1.08], ["Si", 2.2, 0.54, -1.96], ["Si", -2.86, -0.46, 0.82], ["Si", 2.03, 2.17, 0.58], ["N", -2.84, -0.58, -0.91], ["Si", 0.81, -2.24, -1.92], ["O", -0.94, 2.82, -1.56], ["Si", -2.39, -2.07, -1.72], ["Si", 1.99, 0.52, 2.99], ["Si", 0.63, 3.21, -1.85], ["Si", 0.59, -2.19, 3.01]], "0": [["O", -1.6, 0.4, 1.24], ["N", 1.39, -0.64, -1.54], ["N", 1.65, 0.97, 1.17], ["N", 0.62, -1.95, 1.1], ["O", -0.91, -1.87, -1.69], ["N", 1.33, 2.13, -1.28], ["Si", 0.67, -2.02, -2.15], ["Si", -2.99, -0.18, 0.6], ["Si", 2.03, 0.77, -2.16], ["Si", 1.9, 2.43, 0.37], ["N", -2.99, -0.33, -1.13], ["Si", 0.43, -1.96, 2.77], ["Si", 1.88, 0.74, 2.81], ["Si", 1.67, -3.06, 0.38], ["Si", -2.53, -1.82, -1.93], ["N", 0.91, -0.49, 3.54]], "-1": [["O", -1.59, 0.28, 1.41], ["N", 1.55, -0.78, -1.51], ["N", 1.79, 0.86, 1.21], ["N", 0.65, -2.07, 1.14], ["O", -0.82, -1.96, -1.68], ["N", 1.43, 2.03, -1.24], ["Si", -2.91, -0.29, 0.7], ["Si", 2.12, 0.64, -2.11], ["Si", 0.78, -2.1, -2.09], ["Si", 2.0, 2.3, 0.41], ["N", -2.91, -0.45, -1.05], ["Si", 1.97, 0.63, 2.83], ["Si", 0.49, -2.06, 2.79], ["Si", 1.71, -3.14, 0.43], ["O", -1.03, 3.0, -1.74], ["Si", -2.43, -1.93, -1.87]], "-2, not settled": [["O", -1.52, -0.59, 1.53], ["N", 0.99, -0.77, -1.89], ["N", 1.98, 0.77, 0.85], ["N", 0.82, -2.17, 0.76], ["Si", -2.66, -0.64, 0.17], ["N", 1.5, 1.94, -1.63], ["Si", 2.06, 2.21, 0.02], ["Si", 1.94, 0.45, -2.47], ["Si", 2.08, 0.52, 2.48], ["Si", 0.6, -2.23, 2.41], ["Si", 0.61, -2.26, -2.46], ["N", 1.07, -0.72, 3.18], ["O", -0.97, -2.58, -2.19], ["N", -3.03, -0.83, -1.62], ["N", 0.99, 3.36, 0.76], ["O", -0.97, 2.83, -2.13]], "-3": [["O", -1.39, -0.64, 1.55], ["N", 0.89, -0.73, -2.04], ["N", 2.09, 0.82, 0.67], ["N", 0.81, -2.19, 0.59], ["Si", -2.62, -0.59, -0.26], ["Si", 2.08, 2.23, -0.19], ["N", 1.49, 1.97, -1.83], ["Si", 2.09, 0.53, 2.29], ["Si", 0.55, -2.23, 2.22], ["N", 1.07, -0.73, 2.98], ["Si", 1.85, 0.45, -2.65], ["Si", 0.5, -2.22, -2.64], ["N", 0.96, 3.36, 0.55], ["N", -2.88, -2.2, 0.49], ["O", -1.08, -2.55, -2.46], ["Si", -2.32, -2.01, 2.12]]}}}, "notes": {"on all the methods": ["Charges from +4 to −4 were calculated, in a supercell of 80 atoms whose images lie 10.4 Å apart. There, at one mean-value k-point, away from Γ, VASP relaxed 131 defect structures with PBEsol, and then, with r²SCAN, the best at each charge that the defect held. A relaxation stops, often at its first step in the second functional, once it is predicted to gain under 4 meV more in the first or 8 meV in the second (16 after its first step), and that gain is counted. One that runs out of steps may have up to 50 meV left. The size correction (after Kumagai and Oba) uses a static permittivity of 5.4 to 6.5 by axis. Of the structures in PBEsol, 52 began from random distortions, at charges of +1, 0, −1, −2 and −3. Where PBEsol left other forms near the best there, the lowest few were relaxed in r²SCAN too. Last, ten in PBEsol began from the best structure of a nearby charge. That stage found no clearly lower state that is counted.", "An electron that might trap itself beside it wasn't sought.", "Only the nearest neighbours are listed, so longer bonds may be left out.", "Every value leaves out spin–orbit coupling, which in r²SCAN hardly changes the host's gap.", "The host was relaxed with its symmetry kept. On a coarser k-mesh that both codes took, VASP's gap with the supercell's PAW files differs from our DFT code's in HSE06 by +0.005 eV (+0.1%), and in DD-RSH-CAM by +0.015 eV (+0.2%).", "DD-RSH-CAM's share of exact exchange comes from the electronic permittivity in r²SCAN, and wasn't made self-consistent. Fitted to the screening in the random-phase approximation on r²SCAN's bands, its inverse range is 1.41 Å⁻¹.", "The search can still miss a lower structure. In 91 settled defects of a random sample, twelve further random starting structures at each charge that they held lowered the least energy at some Fermi level by over 0.1 eV in 11, in r²SCAN's first supercell. The median of those falls was 0.4 eV (17% of the gap), and the largest 1.9 eV. Counting unstable charges too, 27 of 424 states fell by over 0.1 eV. This record's values include no such further random structures.", "To scale any error here, 0.1 eV is 1.5% of this crystal's gap in HSE06. The tests and other runs of ours that the methods' notes cite mostly used earlier builds of the programs."], "on r²SCAN": ["Aligned by the mean electrostatic potential, HSE06's valence-band top lies 0.72 eV below r²SCAN's, and its conduction-band bottom 0.27 eV above r²SCAN's, whose gap is 5.63 eV with the supercell's settings. Unless it is said below, a deep level stays put while those edges move, so its depth changes by that edge's shift.", "With r²SCAN, VASP also relaxed the states that are stable or nearly so in a larger supercell, of 160 atoms whose images lie 13.2 Å apart, and corrected them likewise. That changed their energies by +0.16 eV at +1, +0.22 eV at +1 with the hole trapped, +0.12 eV at 0, +0.09 eV at −1, −0.19 eV at −2 and −0.06 eV at −3. The results include those changes, while the structures and the relaxation that follows a capture are the first cell's. Any other charge takes the change of the nearest one that was repeated without a trapped carrier. Counting from the valence-band top, the first cell alone gave (+1/0) at 1.00 eV; (0/−1) at 3.81 eV; (−1/−3) at 6.23 eV. A still larger cell might move (+1/0), (−1/−2), (−2/−3) and the formation energy by up to as much again, either way.", "At the level (+1/0) the hole is localised on a single N (one with 1 Ce and 2 Si neighbours). Its energy is taken from the orbital that it empties, in the distorted cell with that orbital filled, since r²SCAN would spread it out, and moves with the valence-band top from r²SCAN to HSE06.", "At a charge of 0, it has 1 O at 2.06 Å and 3 N at 2.17 to 2.32 Å, where Si had 1 O at 1.62 Å and 3 N at 1.72 Å, and lies 0.7 Å off the site, and one O atom has moved 0.9 Å away from the defect's site. At a charge of −1, with one unpaired electron and 97% of the atoms' spin on one Ce, it has 1 O at 2.14 Å and 3 N at 2.30 to 2.45 Å, where Si had 1 O at 1.62 Å and 3 N at 1.72 Å, and lies 0.9 Å off the site, and one O atom has moved 1.0 Å away from the defect's site. At a charge of −2, with two unpaired electrons and 77% of the atoms' spin on one Ce, it has 1 O at 2.23 Å and 3 N at 2.27 to 2.44 Å, where Si had 1 O at 1.62 Å and 3 N at 1.72 Å, and lies 0.9 Å off the site, and one O atom has moved 1.4 Å away from the defect's site. At a charge of −3, with one unpaired electron and 96% of the atoms' spin on one Ce, it has 1 O at 2.17 Å and 3 N at 2.34 to 2.41 Å, where Si had 1 O at 1.62 Å and 3 N at 1.72 Å, and lies 0.9 Å off the site, and one O atom has moved 1.6 Å away from the defect's site. At a charge of +1 the defect has the localised hole. 70% of its orbital is on one N, with 8% on one Ce nearby. The N's 2 bonds to Si, of 1.69 Å, lengthen by 0.05 Å, and its bond to Ce, of 2.32 Å, lengthens by 0.31 Å.", "At a charge of +4 it or the atoms near it can rearrange, but the best such structure that was found misses being stable by 0.68 eV where it comes nearest: it has 2 O at 2.06 to 2.48 Å and 2 N at 2.18 to 2.52 Å, where Si had 1 O at 1.62 Å and 3 N at 1.72 Å (of which 2 N are now 3.92 to 4.18 Å away), and lies 2.5 Å off the site, and one N atom has moved 1.3 Å off its site, and two N have formed a bond of 1.25 Å.", "At a charge of −1 the defect can capture a hole from the valence-band top, which frees 3.78 eV. The atoms then move, by 2.1 amu^½ Å in mass-weighted distance, and give 0.86 eV to phonons, so the emission peaks at 2.92 eV. Of that relaxation, 0.28 eV is the correction for the cell's size, mostly for the ions' polarisation beyond it. The motion and its forces are only those within the cell. By the forces that set off that motion, the phonons' mean energy is 84 meV, and so the Huang–Rhys factor is 10. That makes the band 0.63 eV wide at half its height in the cold, and 0.66 eV at 300 K. The two states' parabolas cross 2.5 eV up, which is the classical barrier to capture without light. Any error in HSE06's gap passes into these energies. Stiff modes rule the phonons' mean energy, so the Huang–Rhys factor is a lower bound. This isn't the light of a transition within Ce's own d or f shells, which wasn't calculated. The hole is taken from its band's edge, though by this method it first traps itself in this crystal, by 0.26 eV, which would lower the zero-phonon line by as much. In our tests of an earlier version of this method in GaN, emission peaks were 0.15 to 0.9 eV too low, or 4 to 26% of its gap.", "Where Ce has a partly filled d or f shell, its levels are less sure, since r²SCAN misplaces such a shell. The spin isn't settled, since in the first supercell, with no unpaired electrons the charge of −2 lies only about 0.15 eV higher than with two. Spin–orbit coupling is left out, though it is strong in the f shell of Ce.", "By this method a hole also traps itself in the perfect crystal, by 0.26 eV, so no more than the rest of its depth binds it to the defect.", "N₂ and O₂ are taken as no richer than at 1000 K and 1 bar, and all else is at 0 K.", "The supercell's shape and volume were held, and the strain around this Ce reaches its images, so the formation energies may be too high or too low.", "The size correction reaches 4.8 eV in the first supercell, so the energy at a charge of +4, +3, −3 and −4 is less sure. The charge −2 is stable by only 0.02 eV, which is within this method's error, so it may not be stable at all. HSE06 often makes so wide a gap too narrow, by a few tenths of an eV or, in the widest, by over 2 eV, so levels may lie further from one edge or both than is given, and one just inside the true gap may be missed. The edges' error also passes into the formation energies of charged states, and of those with a shallow or localised carrier.", "The chemical potentials rest on energies at 0 K in r²SCAN, by our DFT code, of the elements, the host and any competing phases, each relaxed within its symmetry and searched for lower magnetic states in small cells. Those phases were picked from lists of known and predicted crystals by earlier calculations and learned potentials' estimates, so one may have been missed. Unmeasured cells that seem to be only the host with a little of the guest weren't counted."], "on HSE06": ["Our DFT code then relaxed the perfect cell and 13 of the defect's structures in HSE06, on the same lattice. The perfect cell's atoms hardly moved. The valence-band top and the gap of 6.60 eV are HSE06's by our DFT code for the crystal's own cell, whose atoms were relaxed likewise, but on a k-mesh and with its symmetry kept. That narrowed the gap by 0.02 eV.", "At each structure's end our DFT code searched for a lower electronic state, with the net spin free. The atoms were held in that search, so it can miss a state that is lower only once they have moved. For the states that count it found none more than 0.03 eV lower.", "At a charge of 0 the defect was also relaxed from the structure and spin that it has in DD-RSH-CAM, which gave no clearly lower state that it holds tightly. At a charge of −2 the defect was also relaxed from the structure and spin that it has in DD-RSH-CAM, which gave no clearly lower state that it holds tightly.", "With r²SCAN, VASP also relaxed the states that are stable or nearly so in a larger supercell, of 160 atoms whose images lie 13.2 Å apart, and corrected them likewise. That changed their energies by +0.22 eV at +1, +0.12 eV at 0, +0.09 eV at −1, −0.19 eV at −2 and −0.06 eV at −3. HSE06 wasn't run in that cell, and its energies at those charges are given the same changes. A still larger cell might move a level by up to as much again, either way. Any other charge takes the change of the nearest one that was repeated without a trapped carrier. Where its own hole is spread and not trapped, that state takes the change of the one without it.", "As the Fermi level rises through the gap, the defect's charge goes from +1 to 0, then −1, then −3. (+1/0) lies 0.44 eV above the valence-band top and 6.16 eV below the conduction-band bottom. (0/−1) lies 3.40 eV above the valence-band top and 3.19 eV below the conduction-band bottom. (−1/−3) lies 6.07 eV above the valence-band top and 0.52 eV below the conduction-band bottom. It takes more than one electron at once, but there the charge −2 lies 0.09 eV higher, so near that a negative U isn't shown.", "Counting from the valence-band top, the study from r²SCAN's energies, in HSE06's gap of 6.62 eV on r²SCAN's structure, has (+1/0) at 0.89 eV; (0/−1) at 3.78 eV; (−1/−2) at 6.14 eV; (−2/−3) at 6.18 eV. That study's energy at a charge of +1 isn't plain r²SCAN's, whose self-interaction tends to spread a carrier. The trapped hole's energy is taken from its orbital, as calculated in the same structure without that carrier.", "At a charge of 0, it has 1 O at 2.02 Å and 3 N at 2.13 to 2.26 Å, where Si had 1 O at 1.62 Å and 3 N at 1.72 Å, and lies 0.6 Å off the site, and one O atom has moved 0.8 Å away from the defect's site. At a charge of +1, with one unpaired electron and 74% of the atoms' spin on one N, it has 1 O at 1.98 Å and 2 N at 2.12 to 2.24 Å, where Si had 1 O at 1.62 Å and 3 N at 1.72 Å (of which 1 N is now 2.61 Å away), and lies 1.0 Å off the site, and one O atom has moved 0.8 Å away from the defect's site. At a charge of −1, with one unpaired electron and 99% of the atoms' spin on one Ce, it has 1 O at 2.13 Å and 3 N at 2.30 to 2.43 Å, where Si had 1 O at 1.62 Å and 3 N at 1.72 Å, and lies 0.8 Å off the site, and one O atom has moved 1.0 Å away from the defect's site. At a charge of −3, with one unpaired electron and 98% of the atoms' spin on one Ce, it has 1 O at 2.18 Å and 3 N at 2.32 to 2.37 Å, where Si had 1 O at 1.62 Å and 3 N at 1.72 Å, and lies 0.8 Å off the site, and one O atom has moved 1.6 Å away from the defect's site.", "At a charge of +4 it can rearrange, but the best such structure that was found misses being stable by 0.22 eV where it comes nearest: it has 2 O at 2.02 to 2.48 Å and 2 N at 2.15 to 2.50 Å, where Si had 1 O at 1.62 Å and 3 N at 1.72 Å (of which 2 N are now 3.93 to 4.19 Å away), and lies 2.5 Å off the site, and one N atom has moved 1.4 Å off its site, and two N have formed a bond of 1.24 Å.", "The defect's own relaxation in HSE06 gained 0.06 eV at +4, 0.32 eV at +3, 0.28 eV at +2, 0.04 eV at +1, 0.07 eV at 0, 0.02 eV at −1, 0.03 eV at −2, 0.05 eV at −3 and 0.03 eV at −4. With self-interaction taken out, the study in r²SCAN traps a hole 0.89 eV from the valence-band top, at a charge of +1. Methods can differ by half an eV or more on such a carrier, even on one structure.", "At a charge of −1 the defect can capture a hole from the valence-band top, which frees 3.40 eV. The atoms then move, by 2.6 amu^½ Å in mass-weighted distance, and give 1.02 eV to phonons, so the emission peaks at 2.38 eV. Of that relaxation, 0.29 eV is the correction for the cell's size, mostly for the ions' polarisation beyond it. The motion and its forces are only those within the cell. By the forces that set off that motion, the phonons' mean energy is 85 meV, and so the Huang–Rhys factor is 12. That makes the band 0.69 eV wide at half its height in the cold, and 0.72 eV at 300 K. The two states' parabolas cross 1.4 eV up, which is the classical barrier to capture without light. Any error in HSE06's gap passes into these energies. Stiff modes rule the phonons' mean energy, so the Huang–Rhys factor is a lower bound. This isn't the light of a transition within Ce's own d or f shells, which wasn't calculated. This hybrid's light, as it's calculated here, wasn't checked against measurement.", "Where Ce has a partly filled d or f shell, its levels are less sure, since its starting structures and spins come from semilocal functionals, and a hybrid too can misplace such a shell. Spin–orbit coupling is left out, though it is strong in the f shell of Ce.", "HSE06 often makes so wide a gap too narrow, by a few tenths of an eV or, in the widest, by over 2 eV, so levels may lie further from one edge or both than is given, and one just inside the true gap may be missed.", "The search can miss holes that are trapped on separate anions, and the hybrid was given a further start for them only where its notes say so, on one choice of atoms. So a state with several holes may lie lower than any here, by some tenths of an eV or more, which would move or add levels on the valence band's side."], "on DD-RSH-CAM": ["Our DFT code then relaxed the perfect cell and 14 of the defect's structures in DD-RSH-CAM, on the same lattice. The perfect cell's atoms moved by up to 0.09 Å, which gained 0.27 eV, and the defect's structures were given the same moves beforehand. The valence-band top and the gap of 8.13 eV are DD-RSH-CAM's by our DFT code for the crystal's own cell, whose atoms were relaxed likewise, but on a k-mesh and with its symmetry kept. That narrowed the gap by 0.09 eV. DD-RSH-CAM's share of exact exchange falls from 100% at short range to 31% at long range, which is the inverse of the crystal's electronic permittivity, and is half way between at 0.3 Å.", "At each structure's end our DFT code searched for a lower electronic state, with the net spin free. The atoms were held in that search, so it can miss a state that is lower only once they have moved. For the states that count it found none more than 0.03 eV lower.", "At a charge of 0 the defect was also relaxed from the structure and spin that it has in HSE06, which gave no clearly lower state that it holds tightly. At a charge of −2 the defect was also relaxed from the structure and spin that it has in HSE06, which gave no clearly lower state that it holds tightly.", "With r²SCAN, VASP also relaxed the states that are stable or nearly so in a larger supercell, of 160 atoms whose images lie 13.2 Å apart, and corrected them likewise. That changed their energies by +0.22 eV at +1, +0.12 eV at 0, +0.09 eV at −1, −0.19 eV at −2 and −0.06 eV at −3. DD-RSH-CAM wasn't run in that cell, and its energies at those charges are given the same changes. A still larger cell might move a level by up to as much again, either way. Any other charge takes the change of the nearest one that was repeated without a trapped carrier. Where its own hole is spread and not trapped, that state takes the change of the one without it.", "As the Fermi level rises through the gap, the defect's charge goes from +4 to +3, then +1, then 0, then −1, then −3. (+4/+3) lies 0.75 eV above the valence-band top and 7.38 eV below the conduction-band bottom. (+3/+1) lies 0.89 eV above the valence-band top and 7.24 eV below the conduction-band bottom. It takes more than one electron at once (negative U), and there the charge +2 lies 0.12 eV higher. (+1/0) lies 1.39 eV above the valence-band top and 6.74 eV below the conduction-band bottom. (0/−1) lies 4.38 eV above the valence-band top and 3.75 eV below the conduction-band bottom. (−1/−3) lies 7.18 eV above the valence-band top and 0.95 eV below the conduction-band bottom. It takes more than one electron at once, but there the charge −2 lies 0.00 eV higher, so near that a negative U isn't shown.", "Counting from the valence-band top, the study from r²SCAN's energies, in HSE06's gap of 6.6 eV, has (+1/0) at 0.89 eV; (0/−1) at 3.78 eV; (−1/−2) at 6.14 eV; (−2/−3) at 6.18 eV. That puts (+1/0) 5.72 eV, (0/−1) 2.84 eV, (−1/−2) 0.47 eV and (−2/−3) 0.44 eV below HSE06's conduction-band bottom. That study's energy at a charge of +1 isn't plain r²SCAN's, whose self-interaction tends to spread a carrier. The trapped hole's energy is taken from its orbital, as calculated in the same structure without that carrier.", "At a charge of 0, it has 1 O at 2.01 Å and 3 N at 2.12 to 2.20 Å, where Si had 1 O at 1.61 Å and 3 N at 1.72 Å, and lies 0.5 Å off the site, and one O atom has moved 0.8 Å away from the defect's site. At a charge of +1, with one unpaired electron and 78% of the atoms' spin on one N, it has 1 O at 1.98 Å and 2 N at 2.12 to 2.17 Å, where Si had 1 O at 1.61 Å and 3 N at 1.72 Å (of which 1 N is now 2.59 Å away), and lies 1.0 Å off the site, and one O atom has moved 0.8 Å away from the defect's site. At a charge of −1, with one unpaired electron and 99% of the atoms' spin on one Ce, it has 1 O at 2.12 Å and 3 N at 2.28 to 2.42 Å, where Si had 1 O at 1.61 Å and 3 N at 1.72 Å, and lies 0.8 Å off the site, and one O atom has moved 1.0 Å away from the defect's site. At a charge of +3, with one unpaired electron and 98% of the atoms' spin on one Ce, it has 2 O at 2.13 to 2.53 Å and 2 N at 2.31 to 2.58 Å, where Si had 1 O at 1.61 Å and 3 N at 1.72 Å (of which 2 N are now 3.96 to 4.22 Å away), and lies 2.5 Å off the site, and one N atom has moved 1.4 Å off its site, and two N have formed a bond of 1.23 Å. At a charge of −3, with one unpaired electron and 98% of the atoms' spin on one Ce, it has 1 O at 2.19 Å and 3 N at 2.31 to 2.36 Å, where Si had 1 O at 1.61 Å and 3 N at 1.72 Å, and lies 0.7 Å off the site, and one O atom has moved 1.6 Å away from the defect's site.", "The defect's own relaxation in DD-RSH-CAM gained 0.24 eV at +4, 0.44 eV at +3, 0.48 eV at +2, 0.15 eV at +1, 0.27 eV at 0, 0.14 eV at −1, 0.19 eV at −2, 0.22 eV at −3 and 0.26 eV at −4. With self-interaction taken out, the study in r²SCAN traps a hole 0.89 eV from the valence-band top, at a charge of +1. Methods can differ by half an eV or more on such a carrier, even on one structure.", "At a charge of −1 the defect can capture a hole from the valence-band top, which frees 4.38 eV. The atoms then move, by 4.1 amu^½ Å in mass-weighted distance, and give 1.28 eV to phonons, so the emission peaks at 3.10 eV. Of that relaxation, 0.30 eV is the correction for the cell's size, mostly for the ions' polarisation beyond it. The motion and its forces are only those within the cell. By the forces that set off that motion, the phonons' mean energy is 85 meV. That makes the band 0.77 eV wide at half its height in the cold, and 0.80 eV at 300 K. The two states' parabolas cross 1.9 eV up, which is the classical barrier to capture without light. Any error in DD-RSH-CAM's gap passes into these energies. Stiff modes rule the phonons' mean energy, and far softer ones the atoms' motion, so that Huang–Rhys factor can't be trusted. This isn't the light of a transition within Ce's own d or f shells, which wasn't calculated. This hybrid's light, as it's calculated here, wasn't checked against measurement.", "Where Ce has a partly filled d or f shell, its levels are less sure, since its starting structures and spins come from semilocal functionals, and a hybrid too can misplace such a shell. Spin–orbit coupling is left out, though it is strong in the f shell of Ce.", "In the study in r²SCAN, the last hole at a charge of +4 and +3 is bound hardly more deeply, if at all, than one that traps itself in the perfect crystal, which gains 0.26 eV with its self-interaction avoided. So it may belong or pass to the host, and those charges may not be stable. In our tests on oxides of Zn, Cd or main-group metals, DD-RSH-CAM's gap was usually wider than the measured one, in nine of them by 0.7 eV on average. So this gap may be too wide, and levels may lie nearer one edge or both than is given.", "The search can miss holes that are trapped on separate anions, and the hybrid was given a further start for them only where its notes say so, on one choice of atoms. So a state with several holes may lie lower than any here, by some tenths of an eV or more, which would move or add levels on the valence band's side.", "At a charge of +3 it has moved so far that it is really an interstitial beside a vacancy."]}, "run_times": ["HSE06 single point, with a search for lower states, in our DFT code, 2 runs (80 atoms): 115 to 199 s each on 8 vCPUs (AMD EPYC).", "HSE06 relaxation, with a search for lower states, in our DFT code, 14 runs (80 atoms): 94 to 2,915 s each on 8 vCPUs (AMD EPYC, Intel Xeon).", "HSE06 band edges of the host in our DFT code (10 atoms): 11 s on 16 vCPUs (AMD EPYC).", "HSE06 relaxation of the host's own cell in our DFT code (10 atoms): 100 s on 8 vCPUs (Intel Xeon).", "HSE06 band edges of the host in our DFT code (10 atoms): 27 s on 8 vCPUs (Intel Xeon).", "DD-RSH-CAM single point, with a search for lower states, in our DFT code, 2 runs (80 atoms): 223 to 254 s each on 8 vCPUs (AMD EPYC).", "DD-RSH-CAM relaxation, with a search for lower states, in our DFT code, 15 runs (80 atoms): 207 to 10,980 s each on 8 vCPUs (AMD EPYC, Intel Xeon).", "DD-RSH-CAM band edges of the host in our DFT code (10 atoms): 16 s on 16 vCPUs (AMD EPYC).", "DD-RSH-CAM relaxation of the host's own cell in our DFT code (10 atoms): 52 s on 8 vCPUs (AMD EPYC).", "DD-RSH-CAM band edges of the host in our DFT code (10 atoms): 79 s on 8 vCPUs (Intel Xeon).", "HSE06 single point of a reference in our DFT code, 2 runs (1 to 2 atoms): 11 to 25 s each on 8 vCPUs (AMD EPYC).", "r²SCAN single point, with a search for lower states, in our DFT code, 6 runs (80 atoms): 37 to 163 s each on 8 vCPUs (AMD EPYC, Intel Xeon).", "r²SCAN single point of a reference in our DFT code, 2 runs (1 to 2 atoms): 3 s each on 8 vCPUs (AMD EPYC).", "G₀W₀ of the host in our DFT code (10 atoms): 10 s on 16 vCPUs (AMD EPYC).", "G₀W₀ of a doped supercell in our DFT code (80 atoms): 154 s on 16 vCPUs (Intel Xeon)."]}